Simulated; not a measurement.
{"formula": "Na2MnGeSe4", "space_group": "I-4", "property": "electric field gradients and quadrupole couplings", "method": {"name": "r²SCAN+rVV10", "program": "dft", "known_error": "In our tests on 74 crystals, none a known magnet or with a U, 83 quadrupole couplings lay typically 10% from the measured ones, but small ones can be far off, and in four salts with nearly degenerate d orbitals Fe's Mössbauer splittings were mostly 1.6 to 3 times too large."}, "notes": ["The gradients are for atoms at rest. Vzz is the tensor's principal value of largest size. A coupling is the size of eQVzz/h, for the isotope's tabulated quadrupole moment Q (Stone, IAEA, INDC(NDS)-0833, 2021). A site's number counts its element's sites in the structure's order.", "The gradients are those of the magnetic state, whose order, uneven filling of the orbitals or slight distortion can give a site a gradient or an asymmetry that the structure's symmetry forbids. Where it makes a site's atoms differ, the largest is given. An NQR line leaves out the hyperfine field of that order, which would split it.", "The remaining notes are on the crystal's structure and ground state.", "Without a U, the gap in r²SCAN+rVV10 of a compound with moments on an open d shell can be several times too narrow.", "r²SCAN+rVV10 can choose the wrong magnetic order, or give one to a crystal that really has none."], "structure": {"cell": {"a": 6.834, "c": 8.992}, "sites": [["Na", "2a", 0, 0, 0], ["Na", "2c", 0, 0.5, 0.25], ["Mn", "2b", 0, 0, 0.5], ["Ge", "2d", 0, 0.5, 0.75], ["Se", "8g", 0.1916, 0.2743, 0.6147]], "relaxed_in": "r²SCAN+rVV10", "starting_structure": "a calculated one from the Alexandria database"}, "values": {"sites": {"Na1": {"Vzz_1e21_V_per_m2": 1.2, "asymmetry": 0.0, "Vzz_axis": "along c", "isotope": "23Na", "quadrupole_coupling_size_MHz": 3.02, "highest_NQR_line_MHz": 1.51}, "Na2": {"Vzz_1e21_V_per_m2": 0.7, "asymmetry": 0.0, "Vzz_axis": "along c", "isotope": "23Na", "quadrupole_coupling_size_MHz": 1.75, "highest_NQR_line_MHz": 0.874}, "Mn": {"Vzz_1e21_V_per_m2": 4.74, "asymmetry": 0.0, "isotope": "55Mn", "quadrupole_coupling_size_MHz": 37.9, "highest_NQR_line_MHz": 11.4}, "Ge": {"Vzz_1e21_V_per_m2": 2.62, "asymmetry": 0.0, "isotope": "73Ge", "quadrupole_coupling_size_MHz": 12.4, "highest_NQR_line_MHz": 2.07}, "Se": {"Vzz_1e21_V_per_m2": 32.5, "asymmetry": 0.16}}}, "ground_state": {"method": "r²SCAN+rVV10", "program": "dft", "energy_above_hull_meV_per_atom": 28, "magnetic_order": "antiferromagnetic"}, "run_times": {"this_property": ["r²SCAN+rVV10 single point with electric field gradients (16 atoms, 96 k-points, spin-polarised): 83 s on 16 vCPUs (Intel Xeon)."]}}